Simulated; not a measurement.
{"reaction": "[Ag(HSO₄)(H₂O)₃] ⇌ [Ag(SO₄)(H₂O)₃]⁻ + H⁺", "what": "Loss of a proton from Ag(I) with 1 × sulfate, at a net charge of 0", "ligand": {"name": "sulfate", "as_a_neutral_molecule": "H₂SO₄", "SMILES_without_its_movable_protons,_and_with_its_donors_numbered": "[O-:1]S([O-:2])(=[O:3])=[O:4]"}, "about": "An equilibrium in water at 25 °C and infinite dilution, of the sort that decides what wet etches, cleans and polishes dissolve and keep in solution. A complex here has one central atom, and is given in its lowest form found, with whatever number of bound waters that has. Ions and ligands are crossed to fill series, so many of these species would really precipitate, polymerise or react further, or form too slowly to be seen, and none of that is considered.", "series": ["Loss of a proton from M(I) with 1 × sulfate, at a net charge of 0", "Loss of a proton from Ag(I) with 1 × L, at a net charge of 0", "Loss of a proton from Ag(I) with n × sulfate, at a net charge of +2 − 2n", "Loss of a proton from Ag(I) with 1 × sulfate, at a net charge of q"], "method": {"solvent": "There are two models of the water, both inside a continuum. The fuller one gives each solute 12 explicit outer waters, beyond any that are bound to its centre. The other has no outer waters. The continuum has no hydrogen bonds, and hydrates small or highly charged ions too weakly, so without outer waters a reaction that neutralises charge is often too favourable by many powers of ten.", "structures": "The learned potential OrbMol-v2, with a cheap continuum and corrections from DFT, searched the number of bound waters, the donors, the protons' places, the shape and the conformation. The lowest forms were then relaxed in B3LYP-D4 by PySCF, in C-PCM water with SMD's radii, with def2-SVP on H to F, def2-TZVP on heavier atoms (less the main groups' f functions), and diffuse functions on N, chalcogens and halogens. They were ranked by their free energy in ωB97M-V, the main method, less 8 kJ/mol for each bound water, which is our estimate of its gain from outer waters. The lowest was given outer waters, as were any close second and any likely form with one or two more bound waters, which may last only among outer ones. The lowest of those was then taken, by that method and the potential's vibrations, or by DFT's own where those were in doubt. It's used in every method. The model with no outer waters uses the form from which that cluster was begun, which needn't be its own lowest. Except under its clusters, a species is described below as it is with no outer waters.", "outer_waters": "The learned potential searched about 250 arrangements of the outer waters on that form, and B3LYP-D4 relaxed the whole of the likeliest cluster in which the solute keeps its protons and ligands. Its vibrations are from one-sided differences of DFT's forces, less the potential's estimate of their anharmonic error. A solute X has the chemical potential of X(H₂O)₁₂, less that of (H₂O)₁₂ at a twelfth of the liquid's concentration. One minimum so stands for the liquid's many arrangements. Bound waters may come off as it relaxes, which leaves more than 12 outer ones, and those further ones are subtracted at water's own chemical potential. The solute's conformation isn't searched again among the waters, so it may keep an inner hydrogen bond that they would really open. A free ligand, or an ion with only water's ligands, usually has the mean of two or three independent searches. Any CCSD(T) value with outer waters is ωB97M-V's, plus what CCSD(T) changes in the reaction without them, in which each proton is for this counted as H₃O⁺ less H₂O. There is none if a species has another form among the waters.", "free_energies": "All methods share the terms for nuclear motion: a rigid rotor with B3LYP-D4's unscaled harmonic vibrations, from differences of its forces, with Grimme's free-rotor entropy for modes under about 100 cm⁻¹. Small imaginary wavenumbers, which waters' nearly free turns often give, count as real. The terms include the spin's multiplicity and the symmetry number, which for a complex and its clusters is that of its donors on the nearest ideal polyhedron, halved if it's chiral and its ligand isn't. A linear complex has the whole molecule's, if that is larger. Other forms, conformers and orbital degeneracy aren't counted. Solutes are at 1 mol/L, and water is the pure liquid.", "energies": "Final energies are single points by PySCF, in the def2-TZVPD basis with density fitting, in SMD's continuum of water at 25 °C, with SMD18's radii for Br and I and at least 2 Å for each metal. Elements past Kr have def2's scalar-relativistic core potentials, and there is no other relativity, no spin–orbit coupling and no counterpoise correction. The second continuum is C-PCM, with 1.2 times the van der Waals radii (1.32 Å for H, and at least 2.4 Å for metals) and no surface tensions. The values in a vacuum are on the same structures. There most ions with two or more negative charges don't bind their last electrons, which only the basis holds in. CCSD(T) is a composite estimate of its basis limit in a vacuum, with ωB97M-V's solvation energy added: Hartree–Fock in quadruple zeta, MP2's correlation extrapolated from triple and quadruple zeta (both by PySCF), and Psi4's DLPNO-CCSD(T) less its local MP2 in triple zeta, with its normal cut-offs, but for a tight one on pairs and looser ones on triples. The bases are jun-cc-pV(n+d)Z for H, B to F and Al to Cl, cc-pwCVnZ for the d block, and aug-cc-pwCVnZ less its highest diffuse shell for the heavier p block, with core potentials from Cu on. The d block's outer cores and the heavier p block's d shells are correlated, and other cores are frozen. On 14 small reactions of ours, the local approximation was 0.014 eV (0.6% of their mean size) from canonical CCSD(T) on average, and at most 0.04 eV (3%), and bound every complex a little too weakly.", "water": "With outer waters, a water molecule's chemical potential is the step from (H₂O)₁₂ to (H₂O)₁₃, by the means of about 16 searches of each. Without them, it's that of one molecule in the continuum, at 55.34 mol/L.", "protons": "With outer waters, the proton's chemical potential is calculated, as the step from (H₂O)₁₂ to H⁺(H₂O)₁₂. Without them it isn't calculated: its hydration free energy is −1112.5 kJ/mol, which Tissandier and colleagues derived from measurements (as given by Kelly, Cramer and Truhlar, J. Phys. Chem. B 111, 408).", "properties": "Charges, spins and Wiberg's bond orders are of ωB97M-V's orbitals in SMD, in intrinsic atomic orbitals that are built on the free atoms' Hartree–Fock orbitals. The frontier levels are that calculation's too, where the lowest empty one is often a diffuse state, and the dipole is about the centre of mass.", "tests": "Of 464 species that were searched again with twice the starts, 13 came out over 14 kJ/mol lower with outer waters, which is 2.5 powers of ten in a constant, and 13 as much higher. The largest fall was 25 kJ/mol. Of 925 searches of outer waters on ions that had several, 1 ended over 25 kJ/mol above their middle one, or the lower of two. Such a stray is left out, but wouldn't be noticed in a complex with a ligand, which nearly always has only one. In 189 reactions with no outer waters, ωB97M-V/def2-QZVPPD was 2.9 kJ/mol from the main method on average (4.2% of their free energies' mean size). In 189 reactions with no outer waters, ωB97M-V by Psi4 was 0.9 kJ/mol from the main method on average (1.3% of their free energies' mean size).", "runs": "The runs below include those on rival forms, whose warnings needn't apply to the forms that are used."}, "doubts": ["Some of these results are doubtful; see the notes after them."], "results": [{"model": "with 12 outer waters", "equation": "[Ag(HSO₄)(H₂O)₃] ⇌ [Ag(SO₄)(H₂O)₃]⁻ + H⁺", "known_error": "Against 183 pKa values of complexes and oxoacids that were measured, or follow from measured constants, ωB97M-V's values with 12 outer waters were 1.6 powers of ten off on average (26% of their mean size), with a mean error of −0.3. The other methods' average misses were: PBE0-D3(BJ) 2.2, r²SCAN-D4 2.6, CCSD(T) 2.1 (on 81). Between like-charged cases that differ only in the ion or the ligand, the 1548 changes were off by 55% of their measured mean size, and 90% of the 1221 of a power of ten or more had the right sign. Within one oxidation state, the 563 changes were off by 80% of their measured mean size, and 85% of the 362 of a power of ten or more had the right sign. The check of ωB97M-V, whose marks were 2 powers of ten, 50% and 85%, was missed. For the 50 with this case's charges, the mean error was −1.0, with a standard deviation of 2.2. For the 2 with this ion, the mean error was −0.2. Too few have this ligand to give an error for those.", "scatter": "Independent searches of one solute's outer waters scatter by about 6 kJ/mol, which here is a standard deviation of about 1.4 in the value.", "pKa": {"ωB97M-V": 1.5, "PBE0-D3(BJ)": 1.8, "r²SCAN-D4": 1.0, "CCSD(T)": 2.2}, "agreement": "The 4 methods agree in sign, and span 1.2, or 80% of ωB97M-V's value. They share the structures and the model of the water, whose errors aren't in that spread."}, {"model": "with no outer waters", "equation": "[Ag(HSO₄)(H₂O)₃] ⇌ [Ag(SO₄)(H₂O)₃]⁻ + H⁺", "known_error": "Against 184 pKa values of complexes and oxoacids that were measured, or follow from measured constants, ωB97M-V's values with no outer waters were 3.7 powers of ten off on average (61% of their mean size), with a mean error of −1.6. The other methods' average misses were: PBE0-D3(BJ) 3.7, r²SCAN-D4 3.6, LC-ωPBE-D3(BJ) 3.8, CCSD(T) 4.3 (on 98). Between like-charged cases that differ only in the ion or the ligand, the 1583 changes were off by 91% of their measured mean size, and 87% of the 1256 of a power of ten or more had the right sign. Within one oxidation state, the 564 changes were off by 118% of their measured mean size, and 85% of the 363 of a power of ten or more had the right sign. The check of ωB97M-V, whose marks were 2 powers of ten, 50% and 85%, was missed. For the 51 with this case's charges, the mean error was −1.4, with a standard deviation of 3.9. For the 2 with this ion, the mean error was −2.1. Too few have this ligand to give an error for those.", "pKa": {"ωB97M-V": 0.5, "PBE0-D3(BJ)": 3.3, "r²SCAN-D4": 2.0, "LC-ωPBE-D3(BJ)": 3.1, "CCSD(T)": 2.8}, "agreement": "The 5 methods agree in sign, and span 2.8. They share the structures and the model of the water, whose errors aren't in that spread.", "in_another_continuum": {"ωB97M-V in C-PCM": 1.1}}], "free_energy's_parts_kJ_per_mol": {"ωB97M-V energy in a vacuum": 1352.3, "ωB97M-V SMD solvation": -189.1, "the protons' cited hydration": -1112.5, "B3LYP-D4 nuclear motion, with spin and symmetry": -47.8, "total with no outer waters": 2.8, "ωB97M-V change to the model with outer waters": 5.7, "total with 12 outer waters": 8.6}, "species": [{"species": "[Ag(HSO₄)(H₂O)₃]", "spin": "singlet", "coordination_number": 4, "shape": "irregular, and nearest to tetrahedral", "bonds_to_the_centre": [{"donor": "sulfuryl O of HSO₄", "B3LYP-D4_lengths_Å": [2.514], "ωB97M-V_bond_orders": [0.08]}, {"donor": "H₂O", "B3LYP-D4_lengths_Å": [2.292, 2.346, 2.578], "ωB97M-V_bond_orders": [0.14, 0.12, 0.06]}], "ωB97M-V_charges_e": {"Ag": 0.77, "HSO₄": -0.98, "H₂O, on average": 0.07}, "the_ligands'_movable_protons_are_on": {"sulfuryl O": 1}, "most_positive_proton": {"on": "O", "ωB97M-V_charge_e": 0.433, "B3LYP-D4_bond_length_Å": 0.971}, "ωB97M-V_levels_eV": {"highest filled": -10.002, "lowest empty": 0.269}, "ωB97M-V_dipole_D": 21.61, "ωB97M-V_SMD_solvation_energy_kJ_per_mol": -222.4, "CCSD_T1_diagnostic": 0.0131, "B3LYP-D4_zero_point_energy_kJ_per_mol": 263.9, "symmetry_number": 3, "searched": {"relaxations by the learned potential": 220, "constitutions ranked by DFT": 18, "forms that DFT began to relax": 9}, "other_forms": [{"form": "[Ag(HSO₄)(H₂O)₂]", "spin": "singlet", "shape": "T-shaped", "donors": {"sulfuryl O of HSO₄": 1, "H₂O": 2}, "the_ligands'_movable_protons_are_on": {"sulfuryl O": 1}, "free_energy_above_it_with_no_outer_waters_kJ_per_mol": {"ωB97M-V": 1.0, "PBE0-D3(BJ)": 0.7, "r²SCAN-D4": 3.0, "LC-ωPBE-D3(BJ)": -2.2}}], "B3LYP-D4_harmonic_wavenumbers_cm⁻¹": "15i 18 40 49 72 82 86 115 147 189 211 222 235 276 321 349 374 408 417 434 481 509 559 565 571 787 808 853 1021 1131 1200 1343 1568 1582 1590 3082 3432 3750 3755 3809 3828 3829", "B3LYP-D4_atoms_Å": "Ag 0.000 0.000 0.000; O 2.272 0.995 0.410; S 3.454 0.124 0.353; O 4.707 0.814 0.582; O 3.452 -0.716 -0.850; O 3.336 -0.868 1.599; O -1.800 1.112 0.882; O 0.885 -1.874 1.533; O 0.937 -1.071 -1.865; H 1.891 -1.049 -1.613; H -1.727 1.183 1.848; H 0.788 -2.759 1.144; H -2.628 0.627 0.730; H 0.447 -1.922 2.398; H 0.693 -2.009 -1.873; H 2.434 -1.311 1.608", "its_clusters_with_outer_waters": [{"hydrogen_bonds_given_to_the_outer_waters": 5, "hydrogen_bonds_taken_from_them": 4, "ωB97M-V_charge_on_them_e": 0.17, "B3LYP-D4_bonds_to_the_centre_Å": {"sulfuryl O of HSO₄": [2.647], "H₂O": [2.269, 2.321, 2.562]}, "ωB97M-V_chemical_potential_less_that_with_no_outer_waters_kJ_per_mol": -10.2}], "the_first_cluster's_B3LYP-D4_atoms_Å": "Ag 0.000 0.000 0.000; O 2.437 0.063 1.032; S 3.108 -1.226 1.288; O 4.431 -1.091 1.859; O 3.069 -2.069 0.081; O 2.255 -1.954 2.390; O -1.650 1.435 0.604; O -0.141 -2.005 1.588; O 1.053 -1.249 -1.649; H 1.803 -1.652 -1.159; H -1.502 1.599 1.567; H -0.351 -2.882 1.179; H -2.452 0.863 0.590; H -0.877 -1.758 2.202; H 0.402 -1.980 -1.853; H 1.253 -1.998 2.115; O 1.478 2.010 2.759; H 1.389 2.721 2.073; H 1.848 1.251 2.257; O -1.102 1.513 3.289; H -0.125 1.682 3.187; H -1.438 2.198 3.886; O -3.606 -0.489 0.841; H -4.528 -0.264 1.033; H -3.206 -0.769 1.701; O -0.846 -3.074 -2.069; H -0.761 -3.622 -1.257; H -1.642 -2.510 -1.914; O 1.219 3.772 0.682; H 1.755 3.236 0.040; H 1.700 4.608 0.778; O -0.357 -4.384 0.319; H 0.609 -4.615 0.279; H -0.810 -5.156 0.689; O 2.318 -4.749 0.194; H 2.622 -5.171 -0.623; H 2.643 -3.822 0.139; O 2.720 2.122 -0.876; H 2.733 1.355 -0.269; H 2.294 1.783 -1.698; O -2.139 -0.994 3.100; H -2.437 -1.372 3.941; H -1.777 -0.096 3.307; O 1.549 1.003 -3.135; H 1.339 0.144 -2.696; H 0.686 1.397 -3.337; O -2.996 -1.397 -1.699; H -3.815 -1.770 -2.058; H -3.220 -1.136 -0.775; O 3.177 2.704 4.824; H 2.599 2.963 5.558; H 2.559 2.468 4.092"}, {"species": "[Ag(SO₄)(H₂O)₃]⁻", "spin": "singlet", "coordination_number": 4, "shape": "distorted tetrahedral", "bonds_to_the_centre": [{"donor": "sulfuryl O of SO₄", "B3LYP-D4_lengths_Å": [2.337], "ωB97M-V_bond_orders": [0.13]}, {"donor": "H₂O", "B3LYP-D4_lengths_Å": [2.319, 2.513, 2.522], "ωB97M-V_bond_orders": [0.13, 0.08, 0.08]}], "ωB97M-V_charges_e": {"Ag": 0.76, "SO₄": -1.74, "H₂O, on average": -0.01}, "most_positive_proton": {"on": "O", "ωB97M-V_charge_e": 0.43, "B3LYP-D4_bond_length_Å": 0.971}, "ωB97M-V_levels_eV": {"highest filled": -9.315, "lowest empty": 0.418}, "ωB97M-V_dipole_D": 22.04, "ωB97M-V_SMD_solvation_energy_kJ_per_mol": -411.5, "CCSD_T1_diagnostic": 0.0139, "B3LYP-D4_zero_point_energy_kJ_per_mol": 232.6, "symmetry_number": 3, "searched": {"relaxations by the learned potential": 660, "constitutions ranked by DFT": 40, "forms that DFT began to relax": 16}, "other_forms": [{"form": "[Ag(SO₄)(H₂O)₂]⁻", "spin": "singlet", "shape": "T-shaped", "donors": {"sulfuryl O of SO₄": 1, "H₂O": 2}, "free_energy_above_it_with_no_outer_waters_kJ_per_mol": {"ωB97M-V": 0.1, "PBE0-D3(BJ)": -1.2, "r²SCAN-D4": 0.7, "LC-ωPBE-D3(BJ)": -3.7}}, {"form": "[Ag(SO₄)(H₂O)]⁻", "spin": "singlet", "shape": "linear", "donors": {"sulfuryl O of SO₄": 1, "H₂O": 1}, "free_energy_above_it_with_no_outer_waters_kJ_per_mol": {"ωB97M-V": -0.5, "PBE0-D3(BJ)": -2.2, "r²SCAN-D4": 2.8, "LC-ωPBE-D3(BJ)": -7.7}}], "B3LYP-D4_harmonic_wavenumbers_cm⁻¹": "116i 20 25 28 38 81 84 131 152 196 203 223 253 328 331 405 418 435 439 457 479 577 589 594 840 860 943 999 1024 1096 1578 1591 1597 3262 3278 3754 3818 3819 3829", "B3LYP-D4_atoms_Å": "Ag 0.000 0.000 0.000; O 0.298 2.177 -0.796; S -0.888 3.099 -0.785; O -1.964 2.509 -1.636; O -1.387 3.223 0.618; O -0.489 4.419 -1.305; O 1.162 -1.988 0.269; O -1.114 0.958 2.038; O -2.206 -0.141 -1.214; H 1.641 -2.221 -0.544; H 0.545 -2.724 0.409; H -1.232 1.841 1.595; H -0.427 1.099 2.706; H -2.050 -0.599 -2.053; H -2.188 0.828 -1.439", "its_clusters_with_outer_waters": [{"hydrogen_bonds_given_to_the_outer_waters": 4, "hydrogen_bonds_taken_from_them": 6, "ωB97M-V_charge_on_them_e": -0.08, "B3LYP-D4_bonds_to_the_centre_Å": {"sulfuryl O of SO₄": [2.463], "H₂O": [2.318, 2.376, 2.576]}, "ωB97M-V_chemical_potential_less_that_with_no_outer_waters_kJ_per_mol": -11.6}], "the_first_cluster's_B3LYP-D4_atoms_Å": "Ag 0.000 0.000 0.000; O -0.911 2.274 -0.255; S -2.254 2.539 0.370; O -3.255 1.638 -0.262; O -2.168 2.278 1.821; O -2.621 3.957 0.122; O 1.611 -1.256 -1.097; O -0.303 0.316 2.335; O -2.063 -0.615 -1.416; H 1.984 -0.562 -1.690; H 1.039 -1.840 -1.647; H -0.949 1.058 2.289; H 0.577 0.725 2.529; H -1.974 -0.243 -2.323; H -2.594 0.063 -0.942; O -1.968 0.653 -3.887; H -2.722 1.264 -3.669; H -2.157 0.269 -4.755; O -2.884 4.821 -2.521; H -1.983 4.853 -2.922; H -2.736 4.589 -1.578; O 2.431 1.040 -2.292; H 1.577 1.466 -2.571; H 3.056 1.186 -3.017; O -0.337 4.770 -3.638; H -0.374 4.795 -4.606; H -0.148 3.824 -3.412; O 2.921 2.332 0.181; H 2.792 1.839 -0.660; H 2.312 3.103 0.106; O -6.518 2.054 -3.626; H -6.503 1.790 -4.558; H -5.566 2.141 -3.377; O -3.870 2.290 -2.896; H -3.552 3.229 -2.906; H -3.730 2.017 -1.959; O -0.403 -2.815 -2.167; H -0.537 -2.868 -3.125; H -1.087 -2.189 -1.853; O 0.034 2.183 -2.828; H -0.583 1.609 -3.338; H -0.378 2.237 -1.934; O -0.913 5.914 1.120; H -1.570 5.260 0.784; H -1.120 6.737 0.652; O 2.235 1.270 2.602; H 2.371 2.009 3.213; H 2.486 1.625 1.709; O 0.983 4.272 -0.198; H 0.297 3.567 -0.236; H 0.535 4.981 0.309"}], "notes_on_the_results": {"doubts": ["[Ag(SO₄)(H₂O)₃]⁻: It has an imaginary wavenumber of 116i cm⁻¹, which was counted as real, so it may not be a minimum."]}, "run_times": ["a search by a learned potential (OrbMol-v2, with a cheap continuum), with single points and forces by B3LYP-D4 in C-PCM water in PySCF, 3 runs (12 to 19 atoms): 137 to 316 s each on 16 vCPUs (AMD EPYC, Intel Xeon).", "relaxation of the likeliest forms by B3LYP-D4 in C-PCM water, in PySCF, 5 runs (12 to 19 atoms): 79 to 569 s each on 8 vCPUs (AMD EPYC, Intel Xeon).", "a search by a learned potential (OrbMol-v2, with a cheap continuum), with single points by B3LYP-D4 in C-PCM water in PySCF (3 atoms): 18 s on 8 vCPUs (AMD EPYC).", "relaxation of the likeliest forms by B3LYP-D4 in C-PCM water, in PySCF (3 atoms): 17 s on 4 vCPUs (AMD EPYC).", "vibrations by B3LYP-D4 in C-PCM water, in PySCF, 2 runs (3 to 9 atoms): 5 to 226 s each on 4 vCPUs (AMD EPYC).", "def2-TZVPD single points in PySCF, in four functionals in SMD water, and in ωB97M-V also in C-PCM and a vacuum, 12 runs (3 to 16 atoms): 11 to 509 s each on 4 vCPUs (AMD EPYC, Intel Xeon).", "vibrations by B3LYP-D4 in C-PCM water, in PySCF, 4 runs (12 to 16 atoms): 106 to 282 s each on 16 vCPUs (AMD EPYC, Intel Xeon).", "a search of outer waters by a learned potential (OrbMol-v2, with a cheap continuum), 2 runs (51 to 52 atoms): 951 to 1,135 s each on 32 vCPUs (AMD EPYC).", "relaxation with outer waters by B3LYP-D4 in C-PCM water, in PySCF, 2 runs (51 to 52 atoms): 571 to 885 s each on 16 vCPUs (Intel Xeon).", "vibrations with outer waters by B3LYP-D4 in C-PCM water, in PySCF, 4 runs (51 to 52 atoms): 1,859 to 2,485 s each on 32 vCPUs (AMD EPYC).", "def2-TZVPD single points in PySCF, in three functionals in SMD water, 2 runs (51 to 52 atoms): 973 to 1,328 s each on 16 vCPUs (AMD EPYC).", "a search by a learned potential (OrbMol-v2, with a cheap continuum), with single points by B3LYP-D4 in C-PCM water in PySCF (12 atoms): 114 s on 16 vCPUs (AMD EPYC)."]}